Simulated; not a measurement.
{"formula": "K3Y3TeS8", "space_group": "R-3m", "property": "refractive index and optical absorption", "method": {"name": "r²SCAN+rVV10 by independent particles, moved to HSE06's gap, without excitons, local fields, phonons or spin–orbit coupling", "program": "dft", "known_error": "In our tests on 54 crystals with direct gaps over 1.2 eV, it missed the refractive index measured below the gap by 3% on average, while Abbe numbers were about a quarter too high, and absorption near the edge was often only half the measured."}, "notes": ["If p, d or f levels of Te form a band edge, spin–orbit coupling mixes them, which can shrink the spread between polarisations.", "The onsets share the error of HSE06's gap. In our tests on 150 semiconductors to which it gave 1 to 4 eV, HSE06 missed the measured gap by 0.3 eV on average, and was up to about 1 eV too narrow in ionic ones.", "Coordinates of k are in the reciprocal axes of the conventional cell.", "The remaining notes are on the crystal's structure and ground state.", "The gap in r²SCAN+rVV10 is typically 20 to 30% too narrow, by our tests."], "caution": "Some of these results are doubtful; see the notes after them.", "values": {"refractive_index_at_long_wavelengths": 2.43, "electronic_permittivity": 5.91, "refractive_index_at_589_nm": 2.71, "refractive_index_at_589_nm_by_polarisation": {"across c": 2.85, "along c": 2.42}, "birefringence_at_long_wavelengths": 0.253, "birefringence_at_589_nm": 0.43, "abbe_number": null, "onset_of_direct_absorption_at_1_per_μm_eV": 2.64, "onset_above_band_gap_eV": 0.17, "onset_of_direct_absorption_at_10_per_μm_eV": 2.71, "direct_absorption_at_589_nm_per_μm": 0, "efficiency_of_an_ideal_solar_cell_0.5_μm_thick_by_direct_absorption_percent": 9.1}, "structure": {"cell": {"a": 7.959, "c": 22.087}, "sites": [["K", "9d", 0.5, 0, 0.5], ["Y", "9e", 0.5, 0, 0], ["Te", "3a", 0, 0, 0], ["S", "6c", 0, 0, 0.2658], ["S", "18h", 0.1627, 0.8373, 0.0666]], "relaxed_in": "r²SCAN+rVV10", "starting_structure": "a calculated one from the Alexandria database"}, "ground_state": {"method": "r²SCAN+rVV10", "program": "dft", "energy_above_hull_meV_per_atom": 12, "magnetic_order": "none"}, "notes_on_the_results": {"notes": ["Every transition is moved up by 0.41 eV, which makes the least direct gap 2.64 eV, as in HSE06. The band gap in HSE06 is 2.48 eV, and without phonons nothing is absorbed between the two.", "The transition across r²SCAN+rVV10's least direct gap, at the zone-boundary point k = (0.5, 0, 0.5), is allowed: its Kane energy 2|p|²/m is 2.67 eV, as a mean over polarisations (4.0 across c and 0.07 along c).", "Some polarisation reaches 1 per μm at 2.64 eV, and at 2.82 eV all of them do, a spread of 0.18 eV. By axis, it is first reached at 2.64 eV across c and 2.82 eV along c.", "Up to 10 eV, the mean ε₂, smoothed by 0.1 eV, has peaks of 5.5 at 2.9 eV, 5.8 at 3.6 eV, 7.9 at 4.4 eV and 6.5 at 7.0 eV.", "The mean index rises by 0.4348 from 656 to 486 nm, for an Abbe number of 3.9, which doesn't count, since the crystal absorbs at or near those wavelengths.", "Sunlight (AM1.5G) offers 6.5 mA/cm² above the band gap of 2.48 eV, of which a film 500 nm thick on a mirror, with no reflection at its front, absorbs 4.6 by direct transitions. With only the radiative loss of a perfect absorber with that gap, a film's efficiency would be 9.1%.", "Spin–orbit coupling, which is left out, narrows the least direct gap by 0.08 eV, and may move the onsets by as much."]}, "run_times": {"this_property": ["HSE06 single point with band energies (15 atoms, 25 k-points, bands at 4 k-points): 23 s on 16 vCPUs (AMD EPYC).", "r²SCAN+rVV10 single point with independent-particle optics (15 atoms, 50 k-points, 150 bands, k·p interpolation between the k-points): 72 s on 4 vCPUs (Intel Xeon).", "r²SCAN+rVV10 single point with independent-particle optics (15 atoms, 50 k-points, 1 k-point for the optics, 43 empty bands): 40 s on 4 vCPUs (Intel Xeon).", "Together these used 14 vCPU-minutes."]}}